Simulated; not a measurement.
{"formula": "NaMoF6", "space_group": "C2/m", "property": "refractive index and optical absorption", "method": {"name": "r²SCAN+U by independent particles, moved to HSE06's gap, without excitons, local fields, phonons or spin–orbit coupling", "program": "dft", "known_error": "We have no test on magnets, and in our tests on 54 other crystals with direct gaps over 1.2 eV, it missed the refractive index measured below the gap by 3% on average."}, "notes": ["In a magnet one shift for all transitions is crude, and those within an ion's own shell, which colour many such crystals, are missing.", "The onsets share the error of HSE06's gap. In our one test on a magnet of a 4d or 5d metal HSE06's gap was about 2 eV wider than the measured one, and in 44 magnetic insulators of 3d metals it missed by 0.7 eV on average.", "Coordinates of k are in the reciprocal axes of the conventional cell.", "The remaining notes are on the crystal's structure and ground state.", "The gap in r²SCAN+U may be too narrow, but a U on Mo or W can also open a gap in a crystal that is really a metal.", "r²SCAN+U can choose the wrong magnetic order, or give one to a crystal that really has none.", "A U can give moments to a compound with one d electron that really has none, as it does the metal SrVO₃, and VO₂, whose ions really pair.", "With a U, an order of the d orbitals can distort a crystal far more than it really does."], "caution": "Some of these results are doubtful; see the notes after them.", "values": {"refractive_index_at_long_wavelengths": 1.51, "electronic_permittivity": 2.28, "refractive_index_at_589_nm": 1.54, "refractive_index_at_589_nm_by_polarisation": {"at 47° from a": 1.53, "at 12° from c": 1.54, "along b": 1.55}, "birefringence_at_long_wavelengths": 0.016, "birefringence_at_589_nm": 0.011, "abbe_number": null, "onset_of_direct_absorption_at_1_per_μm_eV": 2.3, "onset_above_band_gap_eV": 0.08, "onset_of_direct_absorption_at_10_per_μm_eV": 5.66, "direct_absorption_at_589_nm_per_μm": 0, "efficiency_of_an_ideal_solar_cell_0.5_μm_thick_by_direct_absorption_percent": 2.1}, "structure": {"cell": {"a": 9.71, "b": 5.978, "c": 5.562, "beta": 124.71}, "sites": [["Na", "2a", 0, 0, 0], ["Mo", "2d", 0, 0.5, 0.5], ["F", "4i", 0.2729, 0, 0.1674], ["F", "8j", 0.0498, 0.2724, 0.3276]], "relaxed_in": "r²SCAN+U (U = 2.7 eV on Mo)", "starting_structure": "a calculated one from the Materials Project"}, "ground_state": {"method": "r²SCAN+U", "program": "dft", "energy_above_hull_meV_per_atom": 0, "magnetic_order": "ferromagnetic", "kind_of_order_is_decided_in_this_method": false}, "notes_on_the_results": {"notes": ["Every transition is moved up by 0.55 eV, which makes the least direct gap 2.24 eV, as in HSE06. The band gap in HSE06 is 2.22 eV, and without phonons nothing is absorbed between the two.", "The transition across r²SCAN+U's least direct gap, at the zone-boundary point k = (1, 0, 0), is forbidden or nearly so: its Kane energy 2|p|²/m is under 0.01 eV. No transition at that point up to 3.0 eV higher has a mean Kane energy of 1 eV.", "Some polarisation reaches 1 per μm at 2.28 eV, but from 2.35 to 5.37 eV none does, and only at 5.44 eV do they all. The first polarisation lies at 55° from a and the last along b, 90° apart. In between, the strongest absorption falls back to 0.00 per μm, at 2.58 eV.", "Up to 9 eV, the mean ε₂, smoothed, has peaks of 3.5 at 6.3 eV, 1.8 at 7.3 eV and 0.22 at 8.4 eV.", "The mean index rises by 0.0059 from 656 to 486 nm, for an Abbe number of 91.2, which doesn't count, since the crystal absorbs at or near those wavelengths.", "Sunlight (AM1.5G) offers 10.3 mA/cm² above the band gap of 2.22 eV, of which a film 500 nm thick on a mirror, with no reflection at its front, absorbs 1.2. With only the radiative loss of a perfect absorber with that gap, a film's efficiency would be 2.1%.", "A weaker band lies below the main absorption, and the onset at 1 per μm may be either's.", "The remaining notes are on the crystal's structure and ground state.", "The crystal's relaxation moved far from the starting structure.", "The crystal's relaxation began in space group Fm-3m with 8 atoms in the primitive cell, and didn't keep that symmetry.", "The magnetic order is undecided, since the lowest states are too close to rank with confidence."]}, "run_times": {"this_property": ["HSE06 single point with band energies (8 atoms, 60 k-points, bands at 5 k-points, spin-polarised): 26 s on 16 vCPUs (AMD EPYC).", "r²SCAN+U single point with independent-particle optics, 2 runs (8 atoms, 336 k-points, spin-polarised): 18 s (1 k-point for the optics, 18 empty bands) and 3.0 min (33 empty bands) on 16 vCPUs (AMD EPYC).", "Together these used 59 vCPU-minutes."]}}